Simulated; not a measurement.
{"formula": "Tl4PuSe4", "space_group": "C2/m", "property": "band gap", "method": {"name": "HSE06, without phonons or spin–orbit coupling", "program": "dft", "known_error": "We have no test on such magnets, and in our tests on four magnetic dioxides of actinides HSE06 missed the measured gap by 0.3 eV on average."}, "notes": ["The least direct gap is taken within one spin.", "HSE06's band edges were sought on its k-mesh, at points where the ground state's bands lie at or near their edges, and where its own levels pointed to a narrower gap. So a place that symmetry doesn't fix is usually taken from those bands, and is only rough.", "Spin–orbit coupling, which is left out, splits a partly filled f shell, and may change this gap markedly.", "Coordinates of k are in the reciprocal axes of the conventional cell.", "The remaining notes are on the crystal's structure and ground state.", "A partly filled 5f shell has several states in r²SCAN, and a calculation can end in one that is up to 0.1 eV per atom above the lowest, with another gap and another ranking of the magnetic orders.", "r²SCAN puts the filled 5f levels of plutonium too high and the empty ones too low, so the real gap may be much wider than r²SCAN's.", "r²SCAN+rVV10 can choose the wrong magnetic order, or give one to a crystal that really has none."], "caution": "The crystal's structure or ground state is in some doubt; see the notes after the results.", "values": {"band_gap_eV": 0.51, "gap_type": "indirect", "valence_top_at": "Γ", "conduction_bottom_at": "zone-boundary point k = (0.5, 0.5, 0)", "least_direct_gap_eV": 0.93, "least_direct_gap_at": "near k = (0.09, 0, 0.35)", "band_gap_with_spin_orbit_eV": null}, "structure": {"cell": {"a": 13.998, "b": 4.27, "c": 10.565, "beta": 120.98}, "sites": [["Tl", "4i", 0.1866, 0, 0.7589], ["Tl", "4i", 0.4215, 0, 0.5999], ["Pu", "2a", 0, 0, 0], ["Se", "4i", 0.1725, 0, 0.2955], ["Se", "4i", 0.3927, 0, 0.0583]], "relaxed_in": "r²SCAN+rVV10", "starting_structure": "a calculated one from the Alexandria database"}, "ground_state": {"method": "r²SCAN+rVV10", "program": "dft", "energy_above_hull_meV_per_atom": 0, "band_gap_eV": 0.19, "band_gap_with_spin_orbit_eV": 0.19, "magnetic_order": "ferromagnetic", "kind_of_order_is_decided_in_this_method": false}, "notes_on_the_results": {"notes": ["Both edges belong to the majority spin.", "HSE06 with spin–orbit coupling isn't set up here for magnets. The change that the coupling makes in r²SCAN+rVV10 would leave a gap of 0.51 eV, but what it does to this partly filled shell there needn't hold in HSE06.", "The remaining notes are on the crystal's structure and ground state.", "The ground state's moments on plutonium are the spins alone, without the orbital moments that spin–orbit coupling brings. The real moments on plutonium, and their order, may be quite different, or they may vanish.", "The magnetic order is undecided, since the lowest states are too close to rank with confidence.", "The gap depends on the order: in r²SCAN+rVV10 and on the same k-points, another state, with opposed spins and no net moment, has a gap that is 0.06 eV wider."]}, "run_times": {"this_property": ["HSE06 single point with band energies, 5 runs (9 atoms, 30 k-points, spin-polarised): from 4.3 min to 9.7 min (both of those: bands at 11 k-points) on 16 vCPUs, summing to 35 min.", "PBEsol+U single point, 3 runs (9 atoms, 15 k-points, spin-polarised): 4 to 80 s each on 4 vCPUs, summing to 2.0 min.", "PBEsol+U search for the lowest filling of the orbitals (9 atoms, 15 k-points, spin-polarised, light settings): 2.3 min on 4 vCPUs (Intel Xeon).", "HSE06 single point with band energies, with its SCF unconverged, 2 runs (9 atoms, 30 k-points, bands at 5 k-points, spin-polarised): 40 s to 1.9 min each on 16 vCPUs.", "Together these used 10 vCPU-hours."]}}